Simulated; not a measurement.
{"film": "amorphous In–Ga–Zn oxide (In:Ga:Zn = 3:1:1)", "defect": "an oxygen vacancy", "method": "Plane-wave PAW DFT in VASP 6.6.1, with the potentials In_d, Ga_d_GW, Zn, O and H, at 450 eV, in a periodic amorphous cell of about 72 metal atoms, made self-consistent at the one k-point (¼, ¼, ¼). Each run begins with a rough one in PBEsol, which in a charged cell gives a BRMIX warning, as it starts from neutral atoms. Every run is a single point at a structure that r²SCAN relaxed in our DFT code, in a cell that a learned potential had quenched. A defect's structure is a minimum from a search about one site. It needn't be the lowest there, nor its charge the stable one. The cell has one defect for about 100 O, and a uniform background cancels any charge. Its O are matched to the perfect film's by the least movement, which also names any vacant site, and a distance from the defect is from the nearest of that site and its H. The O K edge is the absorption of X-rays by one O's 1s electron, in the dipole approximation, as the mean of three polarisations. The cell is made self-consistent, without spin, with a whole 1s electron or half of one taken from that O and from the cell, in the meta-GGA r²SCAN or LAK. With that density held, the empty levels are found at four special k-points. A line's energy is its level, plus the cost in total energy of the whole hole in the same functional, plus one constant for each method, which puts crystalline ZnO's highest peak at 537.6 eV, the median of seven published spectra, which span 1.1 eV. Lines are Gaussians, 1 eV wide at half height, and there are no vibrations or excitations of a second electron. Everything is for 528 to 548 eV. The edge is where the cross-section first reaches 0.25 Mb, the mean energy is weighted by it, and a peak is a maximum that stands out by 3% of the highest. An initial-state shift is the depth of r²SCAN's 1s level with no hole, less the mean in the perfect cell. For that, the levels of the half of the atoms that lie furthest from the defect are aligned with the perfect cell's. The O is the hydroxyl's, or at a vacancy the one within 4 Å whose level the vacancy changes most, up or down. It's compared with the O at the same site of the perfect film. A film's spectrum would be the mean over all its O. The initial-state shifts aren't corrected for the charged defect's periodic images or background. In, Ga and Zn count as bonded to O within 2.65, 2.35 and 2.5 Å, and to H within 2.45, 2.2 and 2.25, and H to O within 1.3.", "film's_making": "The film is modelled by 8 cubic, periodic and stoichiometric cells of 168 atoms, with no surface and no hydrogen of their own. A learned potential cooled each from a melt, at 10 K/ps from 1,900 to 700 K, at no pressure. r²SCAN relaxed the cells to zero pressure, though a cube keeps a shear stress of about 1 GPa, and aged them: it put a vacancy (neutral, and +2) or a proton at each O, or a hydride beside each metal atom, relaxed, undid that and relaxed again, and kept any form that was over 0.04 eV lower with no O–O or metal–metal bond. A wider search can still find lower ones. A sputtered or ALD film isn't made so, and its structure may differ.", "known_errors": "At three sites in r²SCAN with a whole hole, a 3×3×3 mesh in place of the four k-points changed the cross-section by 1% on average, and moved the edge and peaks by at most 0.1 eV, though a faint peak can come or go. No larger cell was tried, and no second code has repeated a spectrum.", "lab_check": "Six measured peaks of crystalline β-Ga₂O₃, In₂O₃ and Mg(OH)₂ were compared with our nearest ones. On the scale that we had fixed beforehand, from the highest peaks of ZnO and MgO, r²SCAN's with a whole hole were 1.0 eV off on average, or 30% of the peaks' spacing, which misses our bar of 15%. That matched different peaks of MgO, so after seeing the spectra we set the scale here on ZnO alone. On it the miss is 0.5 eV (15%) with a whole hole in either functional, which is no fresh test. Half a hole does as well on the oxides, but gives no separate first peak in the hydroxide. The heights weren't checked, and we found no measured spectrum of a film like these or of a defect.", "series": "O K edges: oxygen vacancies in amorphous In–Ga–Zn oxide (In:Ga:Zn = 3:1:1)", "cell": {"name": "cell 3, site 71", "atoms_with_no_defect": "In42 Ga14 Zn14 O98", "side_Å": 13.0, "film's_density_g/cm³": 6.27}, "charge": "+2", "metals_about_the_vacant_site_in_the_perfect_film": "In2GaZn", "atoms_within_4_Å_of_the_defect_or_described_below,_by_their_numbers_in_this_cell,_xyz_in_Å": "the vacant site: 0.00 0.00 0.00; Zn 60: -0.87 -1.87 0.08; O 143: -1.41 -0.67 1.47; O 158: -0.45 -1.38 -1.80; In 30: 2.25 0.38 1.00; In 23: -1.02 1.42 1.81; Ga 48: -0.84 0.19 -2.58; O 96: 0.95 1.05 2.47; O 150: -0.67 2.88 0.22; O 108: -2.31 0.95 -1.80; O 102: 2.91 -0.58 -0.90; O 164: 2.15 -1.69 1.61; O 112: 2.35 2.16 -0.06; O 165: 0.41 -3.24 -0.23; O 87: 0.70 1.16 -2.99; O 127: -2.97 1.48 0.79; In 7: -3.51 -0.23 -0.35; O 81: -2.88 -2.19 -0.40; In 5: 2.53 -2.69 -0.24; In 32: 0.95 3.62 -0.86; In 6: 3.15 1.27 -1.88; Ga 44: -2.21 -1.72 2.81", "about_this_form": ["The film doesn't go back once this defect is undone, so its changes include a lasting rearrangement."], "O": "atom 108", "is": "the most changed O within 4 Å", "neighbours_(and_how_many_O_each_metal_has)": "Ga at 1.83 Å (4 O), Zn at 2.02 Å (4 O), In at 2.22 Å (5 O), In at 2.41 Å (6 O)", "from_the_defect_Å": 3.08, "in_the_perfect_film": "Ga at 1.84 Å (4 O), Zn at 1.97 Å (4 O), In at 2.21 Å (6 O)", "moved_from_there_Å": 0.34, "initial-state_shift_in_r²SCAN_eV": 0.28, "of_which_the_change_from_the_perfect_film_eV": 0.68, "absorption_in_the_perfect_film": {"cross-section_in_Mb_at_every_0.5_eV_from_528_eV": {"r²SCAN, whole hole": "0.00 0.00 0.00 0.00 0.01 0.02 0.06 0.14 0.29 0.51 0.79 0.97 1.00 0.90 0.74 0.61 0.61 0.73 0.73 0.69 0.72 0.71 0.62 0.55 0.53 0.50 0.51 0.60 0.63 0.61 0.57 0.51 0.41 0.32 0.27 0.29 0.32 0.33 0.32 0.33 0.31", "r²SCAN, half a hole": "0.00 0.00 0.00 0.01 0.02 0.05 0.10 0.18 0.29 0.44 0.68 0.96 1.02 0.92 0.77 0.67 0.77 0.87 0.86 0.85 0.88 0.83 0.73 0.68 0.62 0.59 0.69 0.77 0.74 0.72 0.72 0.66 0.51 0.41 0.38 0.39 0.40 0.39 0.37 0.35 0.34", "LAK, whole hole": "0.00 0.00 0.00 0.00 0.01 0.02 0.07 0.16 0.30 0.54 0.81 0.97 0.99 0.86 0.68 0.57 0.59 0.70 0.70 0.66 0.69 0.70 0.62 0.53 0.50 0.48 0.50 0.58 0.62 0.58 0.54 0.50 0.41 0.31 0.27 0.28 0.31 0.32 0.32 0.32 0.31"}, "peaks_in_eV_(and_Mb)": {"r²SCAN, whole hole": "533.8 (1.01), 536.7 (0.75), 538.2 (0.73), 541.9 (0.63)", "r²SCAN, half a hole": "533.8 (1.03), 536.6 (0.88), 541.5 (0.77)", "LAK, whole hole": "533.8 (1.00), 536.7 (0.72), 538.3 (0.71), 541.9 (0.62)"}, "edge_eV": {"r²SCAN, whole hole": 531.9, "r²SCAN, half a hole": 531.84, "LAK, whole hole": 531.84}, "mean_energy_eV": {"r²SCAN, whole hole": 538.63, "r²SCAN, half a hole": 538.91, "LAK, whole hole": 538.59}}, "absorption_with_the_defect": {"cross-section_in_Mb_at_every_0.5_eV_from_528_eV": {"r²SCAN, whole hole": "0.00 0.00 0.00 0.00 0.00 0.01 0.03 0.08 0.20 0.38 0.66 0.90 0.96 1.03 1.08 1.05 0.97 0.95 0.88 0.68 0.56 0.56 0.55 0.48 0.40 0.37 0.40 0.46 0.46 0.43 0.42 0.40 0.40 0.41 0.37 0.33 0.33 0.31 0.29 0.30 0.32", "r²SCAN, half a hole": "0.00 0.00 0.00 0.00 0.01 0.02 0.06 0.12 0.21 0.34 0.53 0.74 0.91 0.98 1.04 1.10 1.16 1.28 1.16 0.90 0.82 0.79 0.72 0.60 0.50 0.47 0.53 0.58 0.56 0.53 0.49 0.47 0.49 0.48 0.44 0.43 0.40 0.35 0.34 0.35 0.35", "LAK, whole hole": "0.00 0.00 0.00 0.00 0.00 0.01 0.04 0.10 0.23 0.42 0.70 0.91 0.96 1.06 1.07 0.97 0.90 0.89 0.82 0.64 0.53 0.53 0.53 0.46 0.39 0.36 0.38 0.44 0.45 0.42 0.41 0.40 0.40 0.40 0.37 0.32 0.32 0.30 0.28 0.29 0.31"}, "peaks_in_eV_(and_Mb)": {"r²SCAN, whole hole": "535.0 (1.08), 541.7 (0.48)", "r²SCAN, half a hole": "536.6 (1.28), 541.5 (0.58)", "LAK, whole hole": "534.7 (1.09), 541.8 (0.45)"}, "edge_eV": {"r²SCAN, whole hole": 532.17, "r²SCAN, half a hole": 532.19, "LAK, whole hole": 532.07}, "mean_energy_eV": {"r²SCAN, whole hole": 538.41, "r²SCAN, half a hole": 538.71, "LAK, whole hole": 538.35}}, "change_from_the_perfect_film_eV": {"edge": {"r²SCAN, whole hole": 0.27, "r²SCAN, half a hole": 0.35, "LAK, whole hole": 0.23}, "mean energy": {"r²SCAN, whole hole": -0.22, "r²SCAN, half a hole": -0.21, "LAK, whole hole": -0.24}}, "run_times": ["r²SCAN ground state, with core levels and field gradients, in VASP, 2 runs (167 to 168 atoms): 531 to 591 s each on 16 vCPUs (AMD EPYC, Intel Xeon).", "r²SCAN single point with a core hole, and its absorption at that density, in VASP, 2 runs (167 to 168 atoms): 1,469 to 2,426 s each on 16 vCPUs (AMD EPYC).", "r²SCAN single point with half a core hole, and its absorption at that density, in VASP, 2 runs (167 to 168 atoms): 2,283 to 3,961 s each on 16 vCPUs (AMD EPYC).", "LAK single point with a core hole, and its absorption at that density, in VASP, 2 runs (167 to 168 atoms): 1,677 to 2,714 s each on 16 vCPUs (AMD EPYC, Intel Xeon).", "LAK ground state, with core levels and field gradients, in VASP, 2 runs (167 to 168 atoms): 638 to 976 s each on 16 vCPUs (Intel Xeon)."]}